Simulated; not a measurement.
{"formula": "CaPS4", "space_group": "P-1", "property": "effective masses", "method": {"name": "r²SCAN+rVV10 without spin–orbit coupling or phonons, as the bare bands' conductivity masses, averaged over each edge's carriers at 300 K", "program": "The DFT code and BoltzTraP2 26.3.1", "known_error": "We have no test on bands as narrow as its holes', whose masses depend strongly on the functional, and whose real carriers often hop as small polarons, while in our tests the electrons' masses of 12 semiconductors were 8% off HSE06's."}, "notes": ["A carrier's mass is the harmonic mean over directions.", "The distance to the next band is the least at one k-point, among the states within 0.1 eV of the edge.", "Coordinates of k are in the reciprocal axes of the conventional cell.", "The remaining notes are on the crystal's structure and ground state.", "The gap in r²SCAN+rVV10 is typically 20 to 30% too narrow, by our tests."], "caution": "Some of these results are doubtful; see the notes after them.", "structure": {"cell": {"a": 6.355, "b": 6.76, "c": 7.559, "alpha": 95.67, "beta": 90.94, "gamma": 112.09}, "sites": [["Ca", "2i", 0.017, 0.2413, 0.3441], ["P", "2i", 0.1547, 0.824, 0.2344], ["S", "2i", 0.1424, 0.6367, 0.9807], ["S", "2i", 0.166, 0.2133, 0.7016], ["S", "2i", 0.2917, 0.6925, 0.4119], ["S", "2i", 0.3504, 0.1186, 0.1847]], "relaxed_in": "r²SCAN+rVV10", "starting_structure": "a calculated one from the Alexandria database"}, "values": {"electron_mass_mₑ": 1.9, "electron_masses_by_direction_mₑ": {"at 21° from [011]": 1.0, "at 9° from [110]": 2.0, "at 13° from [1−11]": 9.1}, "electron_mass_within_layers_mₑ": 1.7, "electron_density_of_states_mass_mₑ": 3.3, "effective_density_of_conduction_states_at_300_K_per_cm3": 1.5e+20, "conduction_bottom_at": "zone-boundary point k = (0.5, 0, 0)", "distance_to_the_next_conduction_band_eV": 0.36, "hole_mass_mₑ": 3.6, "hole_masses_by_direction_mₑ": {"at 19° from [111]": 1.8, "at 28° from the normal to the ac plane": 5.0, "at 13° from [1−1−1]": 12}, "hole_mass_within_layers_mₑ": 3.9, "hole_density_of_states_mass_mₑ": 9.2, "effective_density_of_valence_states_at_300_K_per_cm3": 7e+20, "valence_top_at": "zone-boundary point k = (0.5, 0, −0.5)", "distance_to_the_next_valence_band_eV": 0.07}, "ground_state": {"method": "r²SCAN+rVV10", "program": "dft", "energy_above_hull_meV_per_atom": 85, "magnetic_order": "none"}, "notes_on_the_results": {"notes": ["HSE06 puts the valence top near k = (0.13, 0.27, −0.19), so the holes' masses may differ from these.", "The remaining notes are on the crystal's structure and ground state.", "The crystal's relaxation moved far from the starting structure."]}, "run_times": {"this_property": ["r²SCAN+rVV10 single point with band energies, 5 runs (12 atoms, 40 k-points): from 9 s (bands at 92 k-points) to 22 s (bands at 300 k-points) on 16 vCPUs (AMD EPYC), summing to 72 s.", "BoltzTraP2, band interpolation and Boltzmann transport (12 atoms, 5 bands, 627 irreducible k-points): 11 s on 4 vCPUs (AMD EPYC).", "Together these used 20 vCPU-minutes."]}}